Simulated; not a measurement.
{"formula": "FePSe", "space_group": "Pmn2_1", "property": "Bader charges", "method": {"name": "r²SCAN, with Bader's analysis of the density", "program": "our DFT code", "known_error": "In our tests on over 100 crystals, our DFT code's and VASP's mean charges of an element differed by 0.01 e in the median, and by about 0.3 e at most, in perchlorates, where our DFT code's match a calculation with all the electrons."}, "notes": ["A Bader charge is not an oxidation state: in a salt it's usually smaller, and in an alloy it also counts how the atoms share the space.", "Our own script averages the atoms' charges, and gives any maximum of the density on a bond between two like atoms of a non-metal or metalloid to those atoms.", "Electrons between the atoms, as in an electride, count as an atom's unless the density has a maximum there.", "The remaining notes are on the crystal's structure and ground state.", "r²SCAN can give a metal moments that are too large, or that the real one lacks, and can choose the wrong order."], "values": {"mean_charges_e": {"Fe": 0.55, "P": -0.16, "Se": -0.39}, "mean_basin_volumes_Å3": {"Fe": 10.1, "P": 16.1, "Se": 18.6}}, "structure": {"cell": {"a": 3.247, "b": 4.836, "c": 5.7}, "sites": [["Fe", "2a", 0, 0.2342, 0], ["P", "2a", 0, 0.0539, 0.3605], ["Se", "2a", 0, 0.4332, 0.6214]], "relaxed_in": "r²SCAN", "starting_structure": "a calculated one from the Open Quantum Materials Database"}, "ground_state": {"method": "r²SCAN", "program": "our DFT code", "energy_above_hull_meV_per_atom": 77, "magnetic_order": "antiferromagnetic"}, "notes_on_the_results": {"notes": ["The remaining notes are on the crystal's structure and ground state.", "Another structure of this formula, one from OQMD in space group P2_1/c, lies 74 meV per atom below the crystal."]}, "run_times": {"this_property": ["Our DFT code, r²SCAN single point with Bader charges (6 atoms, 924 k-points, spin-polarised): 44 s on 16 vCPUs (Intel Xeon)."]}}